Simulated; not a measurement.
{"formula": "Rb3Cr2Cl7", "space_group": "I4/mmm", "property": "magnetic ground state among collinear orders", "method": {"name": "r²SCAN+U+rVV10 (U = 1 eV on Cr)", "program": "dft", "known_error": "On oxides and halides with a U in our tests, it told rightly whether a magnet has a net moment or is an antiferromagnet in 158 of 184, missed measured ordered moments by 0.3 μB on average, and gave an order to 10 of 11 that really have none. Its competing phases and elements may have used any of our builds. Put on one zero, their energies agreed within 0.13 meV per atom in nine of ten, but about one magnetic run in fifty ended in another state."}, "notes": ["The moments are spins alone, and a site's is that within a sphere whose radius is about 0.4 of its atom's shortest bond.", "The polarisation is averaged over about 0.1 eV."], "caution": "Some of these results are doubtful; see the notes after them.", "structure": {"cell": {"a": 4.94, "c": 25.901}, "sites": [["Rb", "2a", 0, 0, 0], ["Rb", "4e", 0, 0, 0.1823], ["Cr", "4e", 0, 0, 0.4036], ["Cl", "2b", 0, 0, 0.5], ["Cl", "4e", 0, 0, 0.3074], ["Cl", "8g", 0, 0.5, 0.0942]], "relaxed_in": "r²SCAN+U+rVV10 (U = 1 eV on Cr)", "starting_structure": "a calculated one from the Alexandria database"}, "values": {"magnetic_order": "ferromagnetic", "kind_of_order_is_decided_in_this_method": false, "net_moment_μB_per_formula_unit": 8.0, "magnetisation_T": 0.29, "site_moments_μB": {"Cr": 3.55}, "spin_polarisation_at_fermi_level_percent": 100, "whole_band_gap_of_the_insulating_spin_eV": 5.46, "list_of_orders": [{"order": "parallel spins", "energy_meV_per_magnetic_atom": 0}, {"order": "spins opposed in none of the Cr–Cr pairs at 4.94 Å, none at 4.99 Å and all at 8.69 Å", "energy_meV_per_magnetic_atom": 0.1}, {"order": "spins opposed in none of the Cr–Cr pairs at 4.94 Å, all at 4.99 Å and none at 8.69 Å", "energy_meV_per_magnetic_atom": 28}, {"order": "spins opposed in none of the Cr–Cr pairs at 4.94 Å, all at 4.99 Å and all at 8.69 Å", "energy_meV_per_magnetic_atom": 28}, {"order": "spins opposed in all of the Cr–Cr pairs at 4.94 Å, all at 4.99 Å and half at 8.69 Å", "energy_meV_per_magnetic_atom": 189}]}, "ground_state": {"method": "r²SCAN+U+rVV10", "program": "dft", "energy_above_hull_meV_per_atom": 9}, "notes_on_the_results": {"notes": ["By their coarse meshes of k-points, the list's energies can be several meV off.", "The magnetic order is undecided, since the lowest states are too close to rank with confidence. One of them has opposed spins and no net moment, and the values are for another. The pairs that Cl bridges at over 140° are Cr–Cl–Cr at 4.94 Å (177°) and 4.99 Å (180°).", "No state is clearly lower than this one, of those found from nine collinear starts. The list's distances and energies, per Cr, are from rougher runs with fewer k-points, on the structure relaxed from parallel spins. With the two compared states relaxed and with the full k-points, the best other state lies 0.3 meV per Cr lower. That is so slight that parallel spins are shown by convention. The list leaves out further states, from +59 up.", "The Cr ions lie on a symmetry axis and, by a rough count from the net moment, may have their d level partly filled, and no run started from a Jahn–Teller distortion that alternates from ion to ion. So r²SCAN+U+rVV10 could have missed a gap that needs such a distortion, or an order of the orbitals or charges.", "The electrons with a U may settle in several states, and this is the lowest that a search found in this cell.", "It is a half-metal, with its gap in the minority spin.", "The crystal comes out as a metal with its U, which suits insulators: a U favours moments, and an order of charges or orbitals that would open a gap can be missed."]}}